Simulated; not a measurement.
{"formula": "Ba5V5O14", "space_group": "P1", "property": "orbital make-up of the electronic states", "method": {"name": "r²SCAN+U (U = 1 eV on V), with Löwdin's projections of the states", "program": "our DFT code", "known_error": "In our tests on eleven compounds of Cr to Ni, VASP's U, which acts on other orbitals than our DFT code's, gave the d states 1 to 9 points more of the valence edge, in one made the lowest empty state another band's, and moved the d states' centre up by up to 0.4 eV and the anion's p down by up to 0.6 in the five where those were compared, while another choice of orbitals often changes a share by 10 to 60% of itself."}, "notes": ["Our DFT code projects the states on free atoms' orbitals, made orthogonal by Löwdin's method, and our own script averages over energy, so counts and shares are approximate.", "A shell's centre is the mean energy of the middle 80% of its filled states, over all its element's atoms, and its marks are the means around their 10% and 90% points. Its count includes its share of the bonds, so a formally empty shell has one too.", "What a shell has below the lowest energy that is counted, as in the 2s bands of N, O and F, is left out, so its count can be short.", "Energies are from the Fermi level, and states are counted down to −12 eV, or −17 for Ba 5p. A shell may have gaps between its marks, so its centre is a mean and needn't be a level. Weight in a distant band can pull a mark far out, and the centre too.", "The U lowers the filled states of the shell that it acts on and raises the empty ones, so these figures depend on its size.", "Densities of states are of both spins, and are converged to about 5%, except beside narrow peaks and in dips. Those at the Fermi level are averaged over about 0.1 eV, so beside a steep edge they take in its tail.", "The rest of the states lies in shells that aren't named, such as most elements' outer s, or in no orbital, as between the atoms. Most metals' empty p shells aren't projected on, so their neighbours' counts and shares take in part of that weight.", "The empty d shell of Ba is projected on for the shares, and not for the counts.", "The d shell of Ba is wide enough to take in part of the neighbours' states, so its weight at the Fermi level can be too high.", "These states are calculated without spin–orbit coupling, which would split Ba 5p.", "The remaining notes are on the crystal's structure and ground state.", "r²SCAN+U can choose the wrong magnetic order, or give one to a crystal that really has none."], "caution": "The crystal's structure or ground state is in some doubt; see the notes after the results.", "structure": {"cell": {"a": 5.766, "b": 5.709, "c": 23.713, "alpha": 90.22, "beta": 89.68, "gamma": 60.34}, "sites": [["Ba", "1a", 0, 0, 0], ["Ba", "1a", -0.0009, 0.0032, 0.8257], ["Ba", "1a", 0.0055, 1.0043, 0.4909], ["Ba", "1a", 0.0022, 1.0024, 0.3096], ["Ba", "1a", 0.3347, 0.3379, 0.7283], ["Ba", "1a", 0.3303, 0.3358, 0.9056], ["Ba", "1a", 0.3392, 0.3357, 0.3926], ["Ba", "1a", 0.3414, 0.3311, 0.2149], ["Ba", "1a", 0.7021, 0.6666, 0.6099], ["Ba", "1a", 0.6743, 0.6631, 0.1096], ["V", "1a", 0.0515, 0.9752, 0.1622], ["V", "1a", 0.2914, 0.3532, 0.0553], ["V", "1a", 0.3347, 0.3383, 0.543], ["V", "1a", 0.6524, 0.6689, 0.9715], ["V", "1a", 0.6695, 0.6732, 0.7554], ["V", "1a", 0.6637, 0.6708, 0.8628], ["V", "1a", 0.6708, 0.6707, 0.3572], ["V", "1a", 0.6736, 0.67, 0.4632], ["V", "1a", 0.6809, 0.6622, 0.2476], ["V", "1a", 1.0016, 0.0058, 0.675], ["O", "1a", 0.0097, 0.5015, 0.509], ["O", "1a", 0.1917, 0.1573, 0.1103], ["O", "1a", 0.2704, 0.3407, 0.6132], ["O", "1a", 0.196, 0.6441, 0.1112], ["O", "1a", 0.3358, 0.8389, 0.7002], ["O", "1a", 0.3683, 0.8165, 0.2075], ["O", "1a", 0.3528, 0.8207, 0.9147], ["O", "1a", 0.373, 0.8167, 0.4105], ["O", "1a", 0.5058, 0.5045, 0.5175], ["O", "1a", 0.5149, 1.0035, 0.0191], ["O", "1a", 0.5176, 0.5192, 0.811], ["O", "1a", 0.5129, 0.4811, 0.0191], ["O", "1a", 0.5116, 0.975, 0.8093], ["O", "1a", 0.5073, 1.0026, 0.5125], ["O", "1a", 0.5254, 0.9655, 0.3048], ["O", "1a", 0.5296, 0.5137, 0.3053], ["O", "1a", 0.9287, 0.0224, 0.6047], ["O", "1a", 0.7989, 0.828, 0.9144], ["O", "1a", 0.8114, 0.3688, 0.9161], ["O", "1a", 0.8224, 0.366, 0.4077], ["O", "1a", 0.8428, 0.8409, 0.2014], ["O", "1a", 0.8291, 0.8178, 0.4056], ["O", "1a", 0.8321, 0.3401, 0.7071], ["O", "1a", 0.8439, 0.3193, 0.2015], ["O", "1a", 0.8405, 0.8371, 0.7086], ["O", "1a", 0.9682, 0.5193, 0.8127], ["O", "1a", 1.0117, 0.4946, 0.0135], ["O", "1a", 0.971, 0.519, 0.2997]], "relaxed_in": "r²SCAN+U (U = 1 eV on V)", "starting_structure": "a calculated one from the Materials Project"}, "values": {"filled_shells": {"Ba 5p": {"electrons_per_atom": 5.9, "centre_eV": -12.77, "lower_mark_eV": -13.2, "upper_mark_eV": -11.5}, "V 3d": {"electrons_per_atom": 3.1, "centre_eV": -3.81, "lower_mark_eV": -6.1, "upper_mark_eV": -0.6}, "O 2p": {"electrons_per_atom": 5.0, "centre_eV": -4.38, "lower_mark_eV": -6.0, "upper_mark_eV": -2.7}}, "states_at_the_fermi_level_per_eV_per_atom": 0.043, "mean_states_per_eV_per_atom_in_ranges_from_the_fermi_level": {"−1.5 to 0 eV": 0.19, "−0.3 to 0 eV": 0.074, "0 to 0.3 eV": 0.069, "0 to 1.5 eV": 0.27}, "shares_at_the_fermi_level_percent": {"V 3d": 65, "O 2p": 26, "Ba 5d": 5, "the rest": 5}, "states_at_the_fermi_level_per_eV_per_atom_of_its_element": {"Ba 5d": 0.01, "V 3d": 0.13, "O 2p": 0.019}}, "ground_state": {"method": "r²SCAN+U", "program": "our DFT code", "energy_above_hull_meV_per_atom": 29, "magnetic_order": "ferromagnetic", "kind_of_order_is_decided_in_this_method": false}, "notes_on_the_results": {"notes": ["Within 1.5 eV of the Fermi level the density of states, per eV and atom and averaged over about 0.1 eV, is highest (0.52) at +1.00 eV. Within 1.5 eV of the Fermi level it is lowest (0.023) at the lower end of that range.", "The remaining notes are on the crystal's structure and ground state.", "The crystal's relaxation moved far from the starting structure.", "Started from a learned potential's guess instead, DFT relaxes the crystal into another form, with space group Cc and 14.47 Å³ per atom, which is 28 meV per atom lower.", "Another structure of this formula, one from the Materials Project in space group P-3m1, lies 26 meV per atom below the crystal.", "The lowest calculated mixture of competing phases rests on the fitted energy of V, with which that metal's compounds are usually off by 0.1 eV for each of its atoms, and seldom by over 0.3. Alloys and other metal-rich compounds of V are left out in r²SCAN+U, and one of them might lower the mixture.", "The magnetic order is undecided, since the lowest states are too close to rank with confidence.", "The electrons with a U may settle in several states, and this is the lowest that a search found in this cell.", "The crystal comes out as a metal with its U, which suits insulators: a U favours moments, and an order of charges or orbitals that would open a gap can be missed."]}, "run_times": {"this_property": ["Our DFT code, r²SCAN+U single point with density of states, 2 runs (48 atoms, 147 k-points, 507-point k-mesh for the density of states, spin-polarised): 28 to 29 min each on 32 vCPUs (AMD EPYC).", "Of these, the runs added for the analysis of the shells (methods run: r²SCAN+U) used 15 vCPU-hours.", "Of these, the runs added for the analysis of the Fermi level (methods run: r²SCAN+U) used 15 vCPU-hours.", "A calculation may also rest on runs that weren't added for it."]}}